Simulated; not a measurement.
{"formula": "LiTaO3", "space_group": "Pnma", "property": "core-level binding energy in X-ray photoemission", "of": {"line": "O 1s"}, "method": {"name": "HSE06 without the valence electrons' spin–orbit coupling, with a core electron taken out of one atom in a supercell of 80 atoms, and the valence electrons relaxed (ΔSCF)", "program": "dft", "known_error": "In our tests without moments, this calculation in HSE06 missed 25 measured lines of B to Ti by 0.45 eV on average, mostly on the low side."}, "notes": ["The hole leaves the supercell charged. The DFT code adds 0.49 eV for its periodic images, with the electrons' permittivity of 3.5 to 5.4 that it gives in r²SCAN.", "Counted from the valence band's top, an energy tells as much of that top as of the atom's charge, and a spectrum that is counted from the Fermi level would lie higher.", "The sites of O are numbered as the structure lists them, and a value without a site is the mean over its atoms.", "The energies are the calculation's own, with no measured line to set their scale. In the supercell, the DFT code's search for a lower state of the electrons was off. Satellites, vibrations and surfaces are left out.", "The remaining notes are on the crystal's structure and ground state.", "In a wide-gap oxide of Ti, V, Nb, Ta, Mo or W, the gap in r²SCAN is typically 0 to 15% below the measured edge of absorption, by our tests."], "values": {"binding_energy_from_the_valence_band_top_eV": 526.84, "binding_energy_from_the_valence_band_top_by_site_eV": {"O1": 526.64, "O2": 526.95}, "counted_from": "the valence band's top"}, "structure": {"cell": {"a": 5.076, "b": 8.499, "c": 4.702}, "sites": [["Li", "4a", 0, 0, 0], ["Ta", "4c", 0.0564, 0.25, 0.4431], ["O", "4c", 0.3917, 0.25, 0.6924], ["O", "8d", 0.2022, 0.6023, 0.7068]], "relaxed_in": "r²SCAN", "starting_structure": "a calculated one from the Materials Project"}, "ground_state": {"method": "r²SCAN", "program": "dft", "energy_above_hull_meV_per_atom": 111, "magnetic_order": "none"}, "notes_on_the_results": {"notes": ["The same calculation in plain r²SCAN gives a mean of 528.27 eV. Part of that difference is the core's own, and alike in all of the element's crystals.", "The remaining notes are on the crystal's structure and ground state.", "The crystal lies 111 meV per atom above another structure of this formula, a measured one (COD 2101846) in space group R3c."]}, "run_times": {"this_property": ["HSE06 single point (20 atoms, 16 k-points): 24 s on 16 vCPUs (Intel Xeon).", "r²SCAN DFPT permittivity and Born charges with their ground state (20 atoms, 48 k-points, further k-points of its own for the field's response): 10 s on 16 vCPUs (AMD EPYC).", "pydefect, image-charge correction: 1 s on 4 vCPUs (AMD EPYC).", "HSE06 ΔSCF core-level binding energy from a ground state and a spin-polarised core-hole run, 2 runs (80 atoms, 4 k-points): 13 to 40 min each on 16 vCPUs.", "r²SCAN single point (20 atoms, 16 k-points): 7 s on 4 vCPUs (AMD EPYC).", "r²SCAN ΔSCF core-level binding energy from a ground state and a spin-polarised core-hole run, 2 runs (80 atoms, 4 k-points): 55 to 62 s each on 16 vCPUs (Intel Xeon).", "Together these used 15 vCPU-hours."]}}